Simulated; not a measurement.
{"formula": "BaHgS2", "space_group": "Pmc2_1", "property": "infrared spectrum", "method": {"name": "r²SCAN+rVV10, from the harmonic vibrations at Γ and the Born charges, with the response to a field in r²SCAN", "program": "dft", "known_error": "In our tests of r²SCAN on 200 measured infrared and Raman lines of 41 crystals, half of the frequencies were within 1.6% and nine in ten within 7%, soft ones worst, but no intensity was compared with a measurement."}, "notes": ["By symmetry, the optical modes are 8A2, seen in Raman spectra alone; and 15A1 + 7B1 + 15B2, seen in both Raman and infrared spectra.", "Only a few kinds of bond are examined in naming a mode's motion, so it may also stretch others.", "The lines are at their harmonic, transverse frequencies. Stability away from Γ wasn't calculated. Intensities are areas, averaged over directions and for a mole of the formula as it's written. A relative one has the largest as 100, and is null where symmetry forbids the line. Brackets give the direction of the field that is absorbed. Only the main shares of the kinetic energy are given.", "The values leave out spin–orbit coupling.", "The remaining notes are on the crystal's structure and ground state.", "The gap in r²SCAN+rVV10 is typically 20 to 30% too narrow, by our tests."], "values": {"infrared_active_lines": 37, "strongest_line_cm-1": 163, "its_intensity_km_per_mol": 336, "total_intensity_km_per_mol": 1283, "highest_polar_longitudinal_frequency_cm-1": 363, "lines": [{"frequency_cm-1": 23, "symmetry": "A2", "relative_intensity": null, "raman_active": true, "kinetic_energy": "Hg 93%"}, {"frequency_cm-1": 24, "symmetry": "B1 (∥ a)", "relative_intensity": 0, "raman_active": true, "kinetic_energy": "Hg 75%, Ba 16%"}, {"frequency_cm-1": 36, "symmetry": "A1 (∥ c)", "relative_intensity": 0, "raman_active": true, "kinetic_energy": "Hg 70%, Ba 23%"}, {"frequency_cm-1": 37, "symmetry": "A2", "relative_intensity": null, "raman_active": true, "kinetic_energy": "Hg 95%"}, {"frequency_cm-1": 39, "symmetry": "B1 (∥ a)", "relative_intensity": 1, "raman_active": true, "kinetic_energy": "Hg 43%, Ba 43%"}, {"frequency_cm-1": 44, "symmetry": "B2 (∥ b)", "relative_intensity": 0, "raman_active": true, "kinetic_energy": "Hg 87%"}, {"frequency_cm-1": 47, "symmetry": "A1 (∥ c)", "relative_intensity": 0, "raman_active": true, "kinetic_energy": "Hg 64%, Ba 29%"}, {"frequency_cm-1": 51, "symmetry": "B2 (∥ b)", "relative_intensity": 0, "raman_active": true, "kinetic_energy": "Hg 75%, Ba 17%"}, {"frequency_cm-1": 52, "symmetry": "A1 (∥ c)", "relative_intensity": 0, "raman_active": true, "kinetic_energy": "Hg 76%, Ba 16%"}, {"frequency_cm-1": 54, "symmetry": "B2 (∥ b)", "relative_intensity": 1, "raman_active": true, "kinetic_energy": "Hg 82%"}, {"frequency_cm-1": 58, "symmetry": "B1 (∥ a)", "relative_intensity": 0, "raman_active": true, "kinetic_energy": "Ba 68%, Hg 24%"}, {"frequency_cm-1": 63, "symmetry": "B2 (∥ b)", "relative_intensity": 2, "raman_active": true, "kinetic_energy": "Ba 47%, Hg 42%"}, {"frequency_cm-1": 64, "symmetry": "A1 (∥ c)", "relative_intensity": 3, "raman_active": true, "kinetic_energy": "Hg 44%, Ba 44%"}, {"frequency_cm-1": 70, "symmetry": "A2", "relative_intensity": null, "raman_active": true, "kinetic_energy": "Ba 90%"}, {"frequency_cm-1": 76, "symmetry": "A1 (∥ c)", "relative_intensity": 0, "raman_active": true, "kinetic_energy": "Ba 82%"}, {"frequency_cm-1": 78, "symmetry": "A1 (∥ c)", "relative_intensity": 0, "raman_active": true, "kinetic_energy": "Ba 52%, Hg 38%"}, {"frequency_cm-1": 82, "symmetry": "B2 (∥ b)", "relative_intensity": 0, "raman_active": true, "kinetic_energy": "Ba 93%"}, {"frequency_cm-1": 85, "symmetry": "A2", "relative_intensity": null, "raman_active": true, "kinetic_energy": "Ba 98%"}, {"frequency_cm-1": 98, "symmetry": "B2 (∥ b)", "relative_intensity": 1, "raman_active": true, "kinetic_energy": "Ba 80%, Hg 15%"}, {"frequency_cm-1": 105, "symmetry": "B2 (∥ b)", "relative_intensity": 4, "raman_active": true, "kinetic_energy": "Ba 89%"}, {"frequency_cm-1": 106, "symmetry": "A1 (∥ c)", "relative_intensity": 5, "raman_active": true, "kinetic_energy": "Ba 88%"}, {"frequency_cm-1": 145, "symmetry": "A2", "relative_intensity": null, "raman_active": true, "kinetic_energy": "S 99%"}, {"frequency_cm-1": 151, "symmetry": "B1 (∥ a)", "relative_intensity": 5, "raman_active": true, "kinetic_energy": "S 97%"}, {"frequency_cm-1": 154, "symmetry": "A2", "relative_intensity": null, "raman_active": true, "kinetic_energy": "S 97%"}, {"frequency_cm-1": 158, "symmetry": "A1 (∥ c)", "relative_intensity": 19, "raman_active": true, "kinetic_energy": "S 93%"}, {"frequency_cm-1": 163, "symmetry": "B1 (∥ a)", "relative_intensity": 100, "raman_active": true, "kinetic_energy": "S 76%, Ba 22%"}, {"frequency_cm-1": 165, "symmetry": "B2 (∥ b)", "relative_intensity": 9, "raman_active": true, "kinetic_energy": "S 90%"}, {"frequency_cm-1": 167, "symmetry": "A2", "relative_intensity": null, "raman_active": true, "kinetic_energy": "S 91%"}, {"frequency_cm-1": 171, "symmetry": "B2 (∥ b)", "relative_intensity": 64, "raman_active": true, "kinetic_energy": "S 87%"}, {"frequency_cm-1": 173, "symmetry": "A1 (∥ c)", "relative_intensity": 26, "raman_active": true, "kinetic_energy": "S 91%"}, {"frequency_cm-1": 174, "symmetry": "B1 (∥ a)", "relative_intensity": 21, "raman_active": true, "kinetic_energy": "S 87%"}, {"frequency_cm-1": 195, "symmetry": "A1 (∥ c)", "relative_intensity": 23, "raman_active": true, "kinetic_energy": "S 89%"}, {"frequency_cm-1": 202, "symmetry": "B2 (∥ b)", "relative_intensity": 6, "raman_active": true, "kinetic_energy": "S 90%"}, {"frequency_cm-1": 204, "symmetry": "A1 (∥ c)", "relative_intensity": 9, "raman_active": true, "kinetic_energy": "S 90%"}, {"frequency_cm-1": 206, "symmetry": "A2", "relative_intensity": null, "raman_active": true, "kinetic_energy": "S 95%", "motion": "stretches Hg–S"}, {"frequency_cm-1": 207, "symmetry": "B1 (∥ a)", "relative_intensity": 11, "raman_active": true, "kinetic_energy": "S 92%", "motion": "stretches Hg–S"}, {"frequency_cm-1": 216, "symmetry": "B2 (∥ b)", "relative_intensity": 0, "raman_active": true, "kinetic_energy": "S 97%"}, {"frequency_cm-1": 220, "symmetry": "A1 (∥ c)", "relative_intensity": 2, "raman_active": true, "kinetic_energy": "S 90%"}, {"frequency_cm-1": 238, "symmetry": "B2 (∥ b)", "relative_intensity": 9, "raman_active": true, "kinetic_energy": "S 93%"}, {"frequency_cm-1": 254, "symmetry": "A1 (∥ c)", "relative_intensity": 13, "raman_active": true, "kinetic_energy": "S 92%", "motion": "stretches Hg–S"}, {"frequency_cm-1": 298, "symmetry": "B2 (∥ b)", "relative_intensity": 7, "raman_active": true, "kinetic_energy": "S 95%", "motion": "stretches Hg–S"}, {"frequency_cm-1": 310, "symmetry": "A1 (∥ c)", "relative_intensity": 0, "raman_active": true, "kinetic_energy": "S 100%", "motion": "stretches Hg–S"}, {"frequency_cm-1": 327, "symmetry": "B2 (∥ b)", "relative_intensity": 0, "raman_active": true, "kinetic_energy": "S 98%", "motion": "stretches Hg–S"}, {"frequency_cm-1": 353, "symmetry": "A1 (∥ c)", "relative_intensity": 22, "raman_active": true, "kinetic_energy": "S 80%, Hg 20%", "motion": "stretches Hg–S"}, {"frequency_cm-1": 355, "symmetry": "B2 (∥ b)", "relative_intensity": 14, "raman_active": true, "kinetic_energy": "S 81%, Hg 19%", "motion": "stretches Hg–S"}]}, "structure": {"cell": {"a": 4.218, "b": 14.363, "c": 7.337}, "sites": [["Ba", "2a", 0, 0.1015, 0], ["Ba", "2a", 0, 0.3911, 0.3221], ["Hg", "2b", 0.5, 0.142, 0.5035], ["Hg", "2b", 0.5, 0.3523, 0.8395], ["S", "2a", 0, 0.2234, 0.6155], ["S", "2b", 0.5, 0.0159, 0.2745], ["S", "2b", 0.5, 0.262, 0.1067], ["S", "2b", 0.5, 0.4688, 0.6142]], "relaxed_in": "r²SCAN+rVV10", "starting_structure": "a measured one from the Crystallography Open Database"}, "ground_state": {"method": "r²SCAN+rVV10", "program": "dft", "energy_above_hull_meV_per_atom": 0, "magnetic_order": "none"}, "notes_on_the_results": {"notes": ["The Born charges, as means over directions and each element's atoms, are 2.64 for Ba, 2.06 for Hg and −2.35 for S. A line's dipole needn't follow from the mean Born charges, since their principal values run from 0.87 to 3.24 for Hg and from −3.78 to −1.77 for S."]}, "run_times": {"this_property": ["r²SCAN+rVV10 finite-difference Γ-point phonons with their ground state (16 atoms, 60 k-points): 3.3 min on 16 vCPUs (AMD EPYC).", "r²SCAN DFPT permittivity and Born charges with their ground state (16 atoms, 60 k-points, further k-points of its own for the field's response): 55 s on 16 vCPUs (AMD EPYC).", "Together these used 67 vCPU-minutes."]}}